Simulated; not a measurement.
{"formula": "La3RuSn", "space_group": "Pm", "property": "magnetic moments under pressure", "method": {"name": "r²SCAN, from cells of slightly less and more volume with the shape and atoms relaxed, at 0 K", "program": "dft", "known_error": "In our tests of r²SCAN on three strongly magnetic metals, the net moment's fall with pressure was within 12% of the measured one in two of them, but three times too small in YFe₂, and in 29 crystals whose d ln m/d ln V was 1 or more, another meta-GGA found no magnetic order in half, and typically differed by a factor of two in the rest."}, "notes": ["The values leave out spin–orbit coupling."], "caution": "Some of these results are doubtful; see the notes after them.", "structure": {"cell": {"a": 8.479, "b": 4.77, "c": 8.607, "beta": 118.33}, "sites": [["La", "1a", 0, 0, 0], ["La", "1a", 0.1701, 0, 0.5585], ["La", "1a", 0.5582, 0, 0.1509], ["La", "1b", 0.3272, 0.5, 0.3194], ["La", "1b", 0.5923, 0.5, 0.8354], ["La", "1b", 0.8239, 0.5, 0.5861], ["Ru", "1a", 0.4466, 0, 0.4274], ["Ru", "1a", 0.7223, 0, 0.7372], ["Sn", "1b", 0.2411, 0.5, 0.8894], ["Sn", "1b", 0.8992, 0.5, 0.2505]], "relaxed_in": "r²SCAN", "starting_structure": "a calculated one from the Open Quantum Materials Database"}, "values": {"log_moment_slope_with_log_volume": 2.63, "hydrostatic_bulk_modulus_GPa": 50.9}, "ground_state": {"method": "r²SCAN", "program": "dft", "energy_above_hull_meV_per_atom": 26, "magnetic_order": "ferromagnetic", "kind_of_order_is_decided_in_this_method": false}, "notes_on_the_results": {"notes": ["With 2% less and more volume (steps of 0.02 in ln V), and the shape and atoms relaxed, in the same magnetic order, the pressure changes by +1.07 and −0.97 GPa, which is a bulk modulus of 50.9 GPa. Each 1% of volume changes a by 0.46%, b by 0.27% and c by 0.30%, and the angles too.", "The integral of the spin density's size, which is 0.12 μB per atom, changes by −5.42% when squeezed and by +5.08% when stretched, so d ln m/d ln V is 2.63. The net moment changes by −0.022 and +0.020 μB per formula unit.", "Its elastic constants didn't settle whether the structure is mechanically stable, and these results are for it with its symmetry kept.", "The remaining notes are on the crystal's structure and ground state.", "The crystal lies 26 meV per atom above another structure of this formula, one built by analogy with a form of La₃RhSn, in space group Pnma.", "The magnetic order is undecided, since a rougher run with opposed spins, which are slight within the atomic spheres, ended near or below parallel spins and wasn't followed up. DFT often gives a metal weak moments that the real one lacks, so this one's may not be real."]}, "run_times": {"this_property": ["r²SCAN relaxation in a fixed cell, 9 runs (10 atoms, 288 k-points, spin-polarised): from 2.1 min (4 steps) to 5.3 min (6 steps) on 16 vCPUs (AMD EPYC), summing to 32 min."]}}